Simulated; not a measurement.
{"material": "amorphous SiO₂/largely crystalline HfO₂ with an oxide layer of 75% Ba and 25% Pb", "family": "dipole layers between amorphous silica and largely crystalline hafnia", "design": {"dopant": "Pb", "codopant": "Ba", "share": 75}, "added_cations_1e14_per_cm2": {"Ba": 5.44, "Pb": 1.81}, "method": "Learned potentials made this structure. NEP89 quenched the two films, and PET-MAD relaxed them, and then, with every mass set to 25 u, melted the middle of the stack at 5000 K, held it at 3200 K for 4.5 ps, cooled it to 1400 K in 9 ps and then to 100 K, and relaxed it. r²SCAN at 500 eV (PAW, Γ point, dipole correction) then relaxed it for up to 12 steps, towards 0.12 eV/Å. Atoms tagged 0 stayed where the potentials put them, and those tagged 2 moved as one body. The undoped stacks' and crystalline oxides' values were calculated beforehand in the DFT code, with the same PAW files. A threshold shift is the vacuum step of a blank, which is the same stack with a layer of HfO₂, less this stack's.", "check_against_measurements": "This method missed its check: for six elements, differences between mean shifts were 0.32 V off, where 0.25 was allowed and predicting no change gives 0.44. That supports a large change's direction, and not its size. The other quantities are unchecked. No measured shift was compared for Ba. No measured shift was compared for Pb.", "limits": "There is no silicon channel, gate metal or fixed charge, and the layer was put at the interface by hand. The potentials have no explicit long-range electrostatics. PET-MAD's energies favour large dipoles more than r²SCAN's do, so it probably exaggerates differences between layers. The slab's free faces can set its gap. The melt's height is fixed by an assumed volume for each oxide, which the added thickness mostly repeats.", "note": "This is one small glass. Its step scatters from glass to glass by 0.6 to 1.2 V, depending on the layer, so only the mean of many is a prediction. A state's shares are as the DFT code divides it among the atoms, and another division would give other shares.", "zero_of_the_shifts": "The blank only adds HfO₂ to HfO₂, which should shift nothing, yet its vacuum step lies 0.26 ± 0.05 V from that of the stack with no layer, for an unknown cause. So the zero of these shifts is unsure by about that much, and those from the blank were mostly more negative than the measured ones.", "threshold_shift_of_all_cells_V": {"mean": -1.368, "standard_error": 0.085, "cells": 128, "mean_from_the_stack_with_no_layer": -1.103}, "r2SCAN": {"vacuum_step_hafnia_less_silica_eV": -1.29, "slab_gap_eV": 3.348, "highest_filled_state_shares": {"Si": 0.01, "O": 0.73, "Hf": 0.04, "Pb": 0.21, "Ba": 0.01}, "lowest_empty_state_shares": {"Si": 0.01, "O": 0.39, "Hf": 0.03, "Pb": 0.48, "Ba": 0.09}, "threshold_shift_V": -0.183, "largest_force_left_eV_per_angstrom": 0.117, "dopants": {"Ba": {"effective_coordination_number": 5.11, "oxygen_bond_angstrom": 2.707, "share_of_its_oxygens_on_Si": 0.41, "share_of_its_oxygens_on_Hf": 0.63}, "Pb": {"effective_coordination_number": 3.44, "oxygen_bond_angstrom": 2.358, "share_of_its_oxygens_on_Si": 0.43, "share_of_its_oxygens_on_Hf": 0.57}}, "Si_O_Si_bridges": 44, "oxygens_on_one_Si": 8, "O_O_bonds": 0}, "structure_from_the_learned_potentials": {"cell_angstrom": [10.5, 10.5, 30.0], "elements": "Si Si O O O O O Si O O Si O O O Si O O O Si O O Si Si O O O O Si O O O O Si O Si O Si O Si O O O O O Si O Si Si Si O O Si Si O O O O O O Si O O O O O Si O Si Si O Si O O O O Hf O Hf Hf Hf O O O O O O Hf Hf Hf O O O Hf Hf Hf O O O O O Hf O O O O Hf Hf O O Hf O Hf O O O Hf Hf O O O Hf Hf O O Hf O Hf Hf O Hf O Hf O O O O O O O O O O O O Pb O Pb Ba Ba O O O O Ba O Ba Ba Ba O O", "tags": "0001110101000000110010010001101100011110110111111000000001011011000101102221221221121121121221121121222211112222121212121211112221221111111122221111111111111111", "positions_angstrom": [[7.484, 8.54, 6.395], [7.099, 0.85, 6.383], [1.597, 6.34, 6.052], [4.76, 8.899, 14.18], [4.562, 4.456, 12.801], [5.037, 1.033, 14.616], [4.735, 9.194, 9.061], [1.48, 9.838, 13.153], [6.748, 2.186, 5.517], [8.298, 0.904, 11.644], [2.865, 2.581, 6.52], [6.34, 3.605, 7.628], [8.898, 7.745, 6.442], [1.711, 3.65, 6.083], [1.023, 4.974, 6.694], [5.766, 0.5, 7.283], [3.387, 6.507, 11.868], [1.8, 4.49, 12.572], [5.43, 6.338, 6.158], [4.28, 2.982, 5.88], [9.714, 5.508, 12.459], [6.027, 9.98, 8.534], [9.657, 0.68, 8.214], [10.226, 2.901, 11.793], [5.428, 6.012, 7.774], [2.886, 7.628, 8.009], [1.308, 4.886, 8.296], [3.3, 4.822, 11.908], [1.153, 6.581, 10.615], [9.919, 5.189, 6.502], [6.666, 0.157, 9.854], [10.119, 4.032, 14.227], [6.574, 5.019, 8.41], [10.076, 2.051, 9.008], [5.82, 3.424, 6.087], [1.671, 2.479, 10.282], [7.047, 10.312, 11.383], [2.984, 0.019, 13.014], [2.188, 7.512, 11.424], [6.456, 7.503, 5.729], [4.302, 1.815, 10.337], [10.171, 4.533, 9.983], [7.07, 8.876, 7.943], [1.68, 8.223, 12.804], [0.212, 4.2, 12.657], [6.499, 4.92, 9.978], [8.964, 5.274, 13.917], [4.565, 10.372, 13.567], [9.412, 10.21, 11.173], [3.097, 2.569, 8.119], [2.08, 8.963, 5.923], [1.762, 10.338, 6.754], [2.645, 7.499, 6.405], [8.332, 1.097, 7.403], [2.472, 10.2, 8.197], [7.482, 9.965, 5.583], [10.321, 6.966, 8.453], [2.629, 8.703, 10.436], [4.007, 6.961, 5.715], [0.504, 5.792, 9.375], [0.278, 10.24, 12.042], [2.395, 1.121, 5.999], [9.608, 10.174, 9.544], [3.394, 4.286, 10.373], [0.201, 0.15, 7.083], [9.241, 6.435, 7.332], [7.943, 5.784, 8.023], [0.158, 2.973, 10.189], [3.154, 8.936, 8.931], [8.164, 9.074, 11.494], [3.181, 2.733, 9.743], [5.884, 4.93, 5.431], [5.582, 4.071, 22.553], [5.584, 7.571, 22.546], [8.109, 0.578, 22.747], [5.762, 7.618, 20.411], [8.106, 7.576, 22.744], [4.325, 0.571, 24.13], [5.546, 0.475, 20.327], [9.575, 4.074, 24.142], [2.855, 7.568, 22.737], [0.951, 10.024, 14.665], [1.205, 2.341, 20.913], [0.334, 0.584, 22.549], [8.93, 6.599, 14.791], [6.865, 9.38, 20.865], [4.326, 4.069, 24.136], [2.783, 9.538, 18.982], [9.546, 7.272, 16.645], [5.615, 2.323, 24.51], [6.443, 2.323, 20.863], [0.331, 4.071, 22.559], [9.575, 7.574, 24.131], [3.016, 5.507, 19.031], [0.403, 4.027, 20.392], [3.176, 2.317, 24.565], [9.607, 7.445, 18.861], [1.252, 1.996, 16.283], [0.367, 9.326, 24.493], [9.152, 3.52, 19.307], [1.743, 9.322, 23.026], [0.333, 7.57, 22.548], [2.859, 0.574, 22.74], [3.176, 9.319, 24.551], [4.459, 6.041, 20.374], [8.304, 5.779, 19.345], [5.493, 4.175, 20.485], [3.954, 3.685, 19.444], [8.425, 5.829, 24.564], [9.578, 0.575, 24.133], [5.586, 0.581, 22.551], [1.739, 2.321, 23.039], [6.71, 4.346, 18.885], [5.615, 9.322, 24.498], [2.171, 7.445, 18.946], [6.991, 5.824, 23.035], [0.127, 0.32, 16.413], [8.107, 4.074, 22.756], [5.992, 6.836, 15.642], [3.177, 5.824, 24.561], [0.598, 7.352, 20.299], [6.994, 9.326, 23.034], [4.15, 5.555, 17.365], [6.597, 0.958, 18.59], [7.642, 2.587, 18.129], [9.728, 5.756, 20.71], [4.324, 7.569, 24.125], [1.739, 5.818, 23.038], [8.428, 9.325, 24.562], [6.165, 5.588, 17.059], [0.366, 5.826, 24.51], [6.991, 2.325, 23.041], [1.337, 9.206, 20.76], [1.384, 4.369, 18.647], [6.574, 7.079, 18.596], [4.425, 9.016, 20.144], [1.724, 5.695, 20.875], [3.786, 0.806, 19.472], [9.003, 1.66, 16.97], [6.95, 5.852, 20.939], [8.427, 2.324, 24.569], [5.615, 5.823, 24.502], [0.367, 2.321, 24.512], [2.856, 4.07, 22.753], [7.11, 2.443, 14.67], [3.732, 9.431, 17.28], [0.15, 3.887, 16.682], [6.23, 9.327, 16.474], [3.638, 2.051, 17.206], [8.345, 5.648, 17.291], [7.503, 4.575, 13.802], [6.518, 3.406, 16.573], [0.79, 6.608, 16.432], [9.98, 0.489, 20.216], [9.243, 9.246, 16.436], [6.22, 2.973, 11.256], [5.996, 6.699, 12.994], [2.987, 7.516, 15.671], [5.767, 10.412, 12.333], [1.039, 10.309, 18.081]]}, "structure_after_r2SCAN": {"cell_angstrom": [10.5, 10.5, 30.0], "elements": "Si Si O O O O O Si O O Si O O O Si O O O Si O O Si Si O O O O Si O O O O Si O Si O Si O Si O O O O O Si O Si Si Si O O Si Si O O O O O O Si O O O O O Si O Si Si O Si O O O O Hf O Hf Hf Hf O O O O O O Hf Hf Hf O O O Hf Hf Hf O O O O O Hf O O O O Hf Hf O O Hf O Hf O O O Hf Hf O O O Hf Hf O O Hf O Hf Hf O Hf O Hf O O O O O O O O O O O O Pb O Pb Ba Ba O O O O Ba O Ba Ba Ba O O", "tags": "0001110101000000110010010001101100011110110111111000000001011011000101102221221221121121121221121121222211112222121212121211112221221111111122221111111111111111", "positions_angstrom": [[7.484, 8.54, 6.395], [7.099, 0.85, 6.383], [1.597, 6.34, 6.052], [4.698, 8.452, 13.938], [4.5, 4.254, 12.769], [5.01, 0.517, 14.644], [4.735, 9.194, 9.061], [1.439, 9.58, 13.084], [6.748, 2.186, 5.517], [8.301, 0.719, 11.691], [2.865, 2.581, 6.52], [6.34, 3.605, 7.628], [8.898, 7.745, 6.442], [1.711, 3.65, 6.083], [1.023, 4.974, 6.694], [5.766, 0.5, 7.283], [3.436, 6.361, 11.768], [1.77, 4.427, 12.502], [5.43, 6.338, 6.158], [4.28, 2.982, 5.88], [9.598, 5.3, 12.393], [6.027, 9.98, 8.534], [9.657, 0.68, 8.214], [10.248, 2.757, 11.753], [5.428, 6.012, 7.774], [2.886, 7.628, 8.009], [1.308, 4.886, 8.296], [3.291, 4.689, 11.848], [1.156, 6.509, 10.59], [9.919, 5.189, 6.502], [6.687, 0.138, 9.852], [10.111, 3.839, 14.144], [6.574, 5.019, 8.41], [10.076, 2.051, 9.008], [5.82, 3.424, 6.087], [1.696, 2.37, 10.274], [7.049, 10.148, 11.351], [2.945, -0.238, 13.002], [2.243, 7.383, 11.362], [6.456, 7.503, 5.729], [4.299, 1.67, 10.305], [10.204, 4.472, 9.99], [7.07, 8.876, 7.943], [1.678, 7.981, 12.756], [0.192, 4.077, 12.599], [6.486, 4.911, 9.984], [8.813, 4.906, 13.801], [4.529, 9.978, 13.485], [9.406, 10.06, 11.123], [3.097, 2.569, 8.119], [2.08, 8.963, 5.923], [1.762, 10.338, 6.754], [2.645, 7.499, 6.405], [8.332, 1.097, 7.403], [2.472, 10.2, 8.197], [7.482, 9.965, 5.583], [10.321, 6.966, 8.453], [2.661, 8.632, 10.436], [4.007, 6.961, 5.715], [0.479, 5.759, 9.364], [0.288, 10.021, 11.948], [2.395, 1.121, 5.999], [9.604, 10.144, 9.503], [3.411, 4.172, 10.318], [0.201, 0.15, 7.083], [9.241, 6.435, 7.332], [7.943, 5.784, 8.023], [0.204, 2.914, 10.182], [3.154, 8.936, 8.931], [8.163, 8.91, 11.363], [3.2, 2.621, 9.731], [5.884, 4.93, 5.431], [5.323, 3.314, 22.294], [5.325, 6.815, 22.288], [7.85, -0.179, 22.488], [5.502, 6.893, 20.162], [7.848, 6.819, 22.485], [4.066, -0.186, 23.871], [5.3, -0.268, 20.068], [9.316, 3.317, 23.883], [2.596, 6.811, 22.478], [0.802, 9.661, 14.547], [0.945, 1.591, 20.649], [0.076, -0.173, 22.29], [8.573, 6.239, 14.639], [6.627, 8.631, 20.61], [4.068, 3.312, 23.877], [2.541, 8.831, 18.702], [9.345, 6.71, 16.497], [5.356, 1.566, 24.251], [6.207, 1.59, 20.582], [0.072, 3.315, 22.3], [9.316, 6.818, 23.872], [2.792, 4.8, 18.768], [0.165, 3.284, 20.136], [2.917, 1.56, 24.306], [9.363, 6.792, 18.672], [0.987, 1.464, 16.168], [0.108, 8.569, 24.234], [8.923, 2.782, 19.048], [1.485, 8.565, 22.767], [0.074, 6.813, 22.29], [2.6, -0.182, 22.481], [2.918, 8.562, 24.292], [4.215, 5.307, 20.125], [8.059, 5.084, 19.102], [5.248, 3.454, 20.229], [3.72, 2.962, 19.185], [8.167, 5.072, 24.305], [9.32, -0.182, 23.875], [5.327, -0.175, 22.292], [1.481, 1.565, 22.78], [6.476, 3.658, 18.643], [5.356, 8.566, 24.239], [1.939, 6.724, 18.718], [6.732, 5.067, 22.777], [-0.115, -0.228, 16.253], [7.848, 3.318, 22.497], [5.693, 6.226, 15.428], [2.918, 5.067, 24.303], [0.383, 6.624, 20.066], [6.735, 8.569, 22.775], [3.914, 4.841, 17.103], [6.351, 0.217, 18.334], [7.362, 1.89, 17.925], [9.499, 5.018, 20.439], [4.065, 6.812, 23.867], [1.48, 5.062, 22.779], [8.169, 8.568, 24.303], [5.932, 4.935, 16.792], [0.107, 5.069, 24.251], [6.732, 1.568, 22.782], [1.098, 8.473, 20.525], [1.153, 3.674, 18.4], [6.31, 6.383, 18.353], [4.182, 8.294, 19.87], [1.49, 4.943, 20.628], [3.566, 0.08, 19.195], [8.684, 1.026, 16.671], [6.711, 5.131, 20.688], [8.169, 1.567, 24.311], [5.356, 5.066, 24.243], [0.108, 1.564, 24.254], [2.597, 3.314, 22.494], [7.09, 1.829, 14.519], [3.47, 8.689, 17.005], [-0.157, 3.305, 16.538], [6.036, 8.702, 16.329], [3.411, 1.424, 16.95], [8.108, 5.045, 17.046], [7.456, 4.054, 13.611], [6.326, 2.77, 16.352], [0.565, 6.04, 16.169], [9.703, -0.288, 19.987], [9.053, 8.676, 16.284], [6.263, 2.847, 11.156], [6.073, 6.404, 12.808], [2.851, 6.816, 15.303], [5.751, 10.16, 12.279], [0.813, 9.697, 17.892]]}, "run_times": ["melt and quench of 2 cells with the learned potential PET-MAD, 64 runs (160 atoms): 2,989 to 5,808 s each on 4 vCPUs (AMD EPYC, Intel Xeon).", "r²SCAN relaxation, 128 runs (160 atoms): 133 to 1,210 s each on 16 vCPUs (AMD EPYC, Intel Xeon).", "HSE06 single point, 4 runs (160 atoms): 426 to 1,100 s each on 16 vCPUs (AMD EPYC, Intel Xeon)."]}